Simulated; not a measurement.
{"formula": "Ca2Ge7O16", "space_group": "P-4b2", "property": "point defect", "of": {"defect": "V on Ge's site", "site": ["Ge", "4g", 0.3664, 0.8664, 0]}, "method": {"name": "r²SCAN supercell at one k-point, searched from several starting structures in PBEsol, relaxed in VASP, given its energies by single points in our DFT code, corrected for its size, and set against HSE06's band edges, with VASP's changes of energy in a larger supercell of 200 atoms", "program": "VASP 6.6.1 for the supercells' structures, with our DFT code for their energies, our DFT code for the band edges and the permittivity, and pydefect 0.10.1 for the correction", "known_error": "Twenty-nine levels of Ti to Cu, nearly all in tetrahedral semiconductors, were 0.2 eV from measured ones on average, but both in gaps of over 3.5 eV were 0.8 too high; formation energies were 0.5 eV off for Schottky and Frenkel pairs, nearly all in halides, and a like calculation of neutral oxygen vacancies was 0.8 eV off; those tests had no larger supercell. All those tests but the oxygen vacancies' had VASP's energies for the supercells, and not our DFT code's. The cells weren't relaxed again in our DFT code, which would usually change the energies only slightly. A capture's relaxation and emission peak are more sensitive to that."}, "notes": ["Where V has a partly filled d or f shell, its levels are less sure, since r²SCAN misplaces such a shell.", "Only the nearest neighbours are listed, so longer bonds may be left out. An element's sites are numbered in the order in which the structure lists them. HSE06 often makes so wide a gap too narrow, by a few tenths of an eV or, in the widest, by over 2 eV, so levels may lie further from one edge or both than is given, and one just inside the true gap may be missed. The edges' error also passes into the formation energies of charged states, and of those with a shallow or localised carrier.", "The remaining notes are on the crystal's structure and ground state.", "The gap in r²SCAN is typically 20 to 30% too narrow, by our tests."], "structure": {"cell": {"a": 11.372, "c": 4.651}, "sites": [["Ca", "4g", 0.1648, 0.6648, 0], ["Ge", "2d", 0, 0.5, 0.5], ["Ge", "4g", 0.3664, 0.8664, 0], ["Ge", "8i", 0.0666, 0.1875, 0.4904], ["O", "8i", 0.001, 0.3833, 0.2519], ["O", "8i", 0.0279, 0.2806, 0.7759], ["O", "8i", 0.0678, 0.8598, 0.3387], ["O", "8i", 0.1698, 0.2343, 0.2311]], "relaxed_in": "r²SCAN", "starting_structure": "a measured one from the Crystallography Open Database"}, "values": {"host_band_gap_eV": 5.05, "stable_charges": [1, 0, -1], "transition_levels": [{"charges": "+1/0", "above_valence_band_eV": 2.38, "below_conduction_band_eV": 2.68}, {"charges": "0/-1", "above_valence_band_eV": 3.85, "below_conduction_band_eV": 1.21}], "formation_energy_with_fermi_level_at_valence_band_top_eV": {"+1": -1.96, "0": 0.41, "-1": 4.26}, "formation_energy_with_fermi_level_in_mid_gap_eV": 0.41, "growth_for_these_energies": {"favours_the_defect": "most", "chemical_potentials_from_elements_at_0_K_eV": {"V": -3.44, "Ge": -0.83}, "in_equilibrium_with": ["solid GeO₂ from the Materials Project", "solid CaGe₂O₅ from the Materials Project", "solid Ca₂V₂O₇ from the Materials Project", "solid Ca₃Ge₃V₂O₁₂ from the Materials Project"]}, "unpaired_electrons": {"+1": 0, "0": 1, "-1": 2}, "capture_of_a_carrier": {"charge_before": 1, "captures": "electron", "zero_phonon_line_eV": 2.68, "relaxation_energy_eV": 0.92, "mean_phonon_energy_meV": 77, "huang_rhys_factor": 11.9, "classical_barrier_to_nonradiative_capture_eV": 0.84, "emission_peak_if_radiative_eV": 1.76, "emission_width_at_300_K_eV": 0.66}}, "ground_state": {"method": "r²SCAN", "program": "our DFT code", "energy_above_hull_meV_per_atom": 2, "magnetic_order": "none"}, "notes_on_the_results": {"notes": ["Charges from +1 to −1 were calculated, in a supercell of 100 atoms whose images lie 9.3 Å apart. There, at one mean-value k-point, away from Γ, VASP relaxed 50 defect structures with PBEsol, and then, with r²SCAN, the best at each charge that the defect held. A relaxation stops, often at its first step in the second functional, once it is predicted to gain under 4 meV more in the first or 8 meV in the second, and that gain is counted. One that runs out of steps may have up to 50 meV left. The size correction (after Kumagai and Oba) uses a static permittivity of 9.4 to 9.6 by axis. Each of three sites of Ge had its own search through the charges. The numbers here are for the site Ge2, on which the defect costs least in r²SCAN, to within 0.05 eV, at a charge of 0.", "Aligned by the mean electrostatic potential, HSE06's valence-band top lies 0.85 eV below r²SCAN's, and its conduction-band bottom 0.35 eV above r²SCAN's, whose gap is 3.86 eV with the supercell's settings. Unless it is said below, a deep level stays put while those edges move, so its depth changes by that edge's shift.", "The formation energies and levels are from single points in our DFT code with r²SCAN, at the same k-point, on the structures that VASP relaxed: the perfect cell's and the defect's at charges of +1, 0 and −1. The elements' energies are our DFT code's too, as the chemical potentials are. The structures, the spins, the orbitals that decide which states count, the changes in the larger supercell and the relaxation that follows a capture are VASP's. So are r²SCAN's own gap and band edges above. Any other structure's energy is VASP's, plus the two codes' difference at the nearest of those charges.", "With r²SCAN, VASP also relaxed the states that are stable or nearly so in a larger supercell, of 200 atoms whose images lie 14.7 Å apart, and corrected them likewise. That changed their energies by −0.03 eV at +1, 0.00 eV at 0 and −0.03 eV at −1. The results include those changes, while the structures, the relaxation that follows a capture and any other state's energy are the first cell's. Counting from the valence-band top, the first cell alone gave (+1/0) at 2.34 eV; (0/−1) at 3.88 eV.", "At a charge of +1, it has 6 O at 1.85 to 1.90 Å, where Ge had 6 O at 1.87 to 1.92 Å. At a charge of 0, with one unpaired electron and 88% of the atoms' spin on one V, it has 6 O at 1.87 to 2.04 Å, where Ge had 6 O at 1.87 to 1.92 Å. At a charge of −1, with two unpaired electrons and 92% of the atoms' spin on one V, it has 6 O at 1.93 to 2.07 Å, where Ge had 6 O at 1.87 to 1.92 Å.", "These energies put the crystal 2 meV per atom above its competing phases of other formulas, which is within the functional's error, so it is taken as level with them, which narrows the chemical potentials' range or fixes them.", "At a charge of +1 the defect can capture an electron from the conduction-band bottom, which frees 2.68 eV. The atoms then move, by 3.0 amu^½ Å in mass-weighted distance, and give 0.92 eV to phonons, so the emission peaks at 1.76 eV. Of that relaxation, 0.35 eV is the correction for the cell's size, mostly for the ions' polarisation beyond it. The motion and its forces are only those within the cell. By the forces that set off that motion, the phonons' mean energy is 77 meV, and so the Huang–Rhys factor is 12. That makes the band 0.63 eV wide at half its height in the cold, and 0.66 eV at 300 K. The two states' parabolas cross 0.84 eV up, which is the classical barrier to capture without light. Any error in HSE06's gap passes into these energies. Stiff modes rule the phonons' mean energy, so the Huang–Rhys factor is a lower bound. This isn't the light of a transition within V's own d or f shells, which wasn't calculated. In our tests in GaN, this method's emission peaks were 0.15 to 0.9 eV too low.", "The levels on the other sites are only for information, and are from r²SCAN's energies in the first supercell, counted from HSE06's valence-band top. On Ge3 it costs 0.54 eV less in mid-gap, and has (+1/0) at 3.16 eV; (0/−1) at 4.17 eV. On Ge1 it costs 0.47 eV less in mid-gap, and has (+1/0) at 3.07 eV; (0/−1) at 4.54 eV.", "O₂ is taken as no richer than at 1000 K and 1 bar, and all else is at 0 K. With the Fermi level less than 1.96 eV above the valence-band top, or less than 0.79 eV below the conduction-band bottom, its energy is below zero, so it would form until it had pushed the Fermi level back."]}, "run_times": {"this_property": ["Our DFT code, r²SCAN single point (50 atoms, 16 k-points): 20 s on 4 vCPUs (AMD EPYC).", "Our DFT code, HSE06 single point with band energies (50 atoms, 8 k-points, bands at 3 k-points): 2.9 min on 16 vCPUs (AMD EPYC).", "Our DFT code, r²SCAN single point with band energies (50 atoms, 32 k-points, bands at 4 k-points): 15 s on 16 vCPUs (AMD EPYC).", "Our DFT code, r²SCAN DFPT Γ-point phonons, permittivity and Born charges with their ground state (50 atoms, 16 k-points, further k-points of its own for the field's response): 3.5 min on 16 vCPUs (AMD EPYC).", "pydefect, finite-size charge corrections, 48 runs: 2 to 4 s each on 4 vCPUs, summing to 1.9 min.", "Our DFT code, r²SCAN single point, 4 runs (100 atoms, 1 k-point): from 27 s to 3.4 min (spin-polarised, charged cell) on 4 vCPUs (Intel Xeon), summing to 8.5 min.", "Its runs, timed or not, include those on the perfect crystal, and any on an element, but not those behind its hull of competing phases."]}}